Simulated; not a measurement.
{"formula": "FeTa2O6", "space_group": "P4_2/mnm", "property": "orbital make-up of the electronic states", "method": {"name": "r²SCAN+U (U = 2.5 eV on Fe), with Löwdin's projections of the states", "program": "our DFT code", "known_error": "In our tests on eleven compounds of Cr to Ni, VASP's U, which acts on other orbitals than our DFT code's, gave the d states 1 to 9 points more of the valence edge, in one made the lowest empty state another band's, and moved the d states' centre up by up to 0.4 eV and the anion's p down by up to 0.6 in the five where those were compared, while another choice of orbitals often changes a share by 10 to 60% of itself."}, "notes": ["Our DFT code projects the states on free atoms' orbitals, made orthogonal by Löwdin's method, and our own script averages over energy, so counts and shares are approximate.", "A shell's centre is the mean energy of the middle 80% of its filled states, over all its element's atoms, and its marks are the means around their 10% and 90% points. Its count includes its share of the bonds, so a formally empty shell has one too.", "What a shell has below the lowest energy that is counted, as in the 2s bands of N, O and F, is left out, so its count can be short.", "Energies are from the valence-band top, and states are counted down to −12 eV. A shell may have gaps between its marks, so its centre is a mean and needn't be a level. Weight in a distant band can pull a mark far out, and the centre too.", "The U lowers the filled states of the shell that it acts on and raises the empty ones, so these figures depend on its size.", "The shares of the highest filled and the lowest empty state are means over any states that are degenerate with them. Those within 0.3 eV can differ, since a flatter band nearby can outweigh that state.", "The rest of the states lies in shells that aren't named, such as most elements' outer s, or in no orbital, as between the atoms. Most metals' empty p shells aren't projected on, so their neighbours' counts and shares take in part of that weight.", "These states are calculated without spin–orbit coupling, which would split Ta 5d.", "The remaining notes are on the crystal's structure and ground state.", "In our tests on oxides, the gap in r²SCAN with a U missed measured ones by 0.5 eV on average, and was about as often too wide as too narrow.", "r²SCAN+U can choose the wrong magnetic order, or give one to a crystal that really has none."], "caution": "The crystal's structure or ground state is in some doubt; see the notes after the results.", "values": {"filled_shells": {"Fe 3d": {"electrons_per_atom": 6.1, "centre_eV": -3.31, "lower_mark_eV": -6.0, "upper_mark_eV": -0.2}, "Ta 5d": {"electrons_per_atom": 2.3, "centre_eV": -5.37, "lower_mark_eV": -6.9, "upper_mark_eV": -3.0}, "O 2p": {"electrons_per_atom": 5.0, "centre_eV": -4.03, "lower_mark_eV": -6.4, "upper_mark_eV": -2.0}}, "shares_within_0.3_eV_of_the_valence_band_top_percent": {"Fe 3d": 89, "O 2p": 7, "Ta 5d": 3, "the rest": 1}, "shares_within_0.3_eV_of_the_conduction_band_bottom_percent": {"Ta 5d": 87, "O 2p": 8, "Fe 3d": 4, "the rest": 1}, "shares_of_the_highest_filled_state_percent": {"Fe 3d": 89, "O 2p": 8, "Ta 5d": 2, "the rest": 1}, "shares_of_the_lowest_empty_state_percent": {"Ta 5d": 90, "Fe 3d": 5, "O 2p": 4, "the rest": 1}}, "structure": {"cell": {"a": 4.77, "c": 9.203}, "sites": [["Fe", "2a", 0, 0, 0], ["Ta", "4e", 0, 0, 0.3307], ["O", "4f", 0.3116, 0.3116, 0], ["O", "8j", 0.2932, 0.2932, 0.32]], "relaxed_in": "r²SCAN+U (U = 2.5 eV on Fe)", "starting_structure": "a measured one from the Crystallography Open Database"}, "ground_state": {"method": "r²SCAN+U", "program": "our DFT code", "energy_above_hull_meV_per_atom": 0, "magnetic_order": "antiferromagnetic"}, "notes_on_the_results": {"notes": ["The remaining notes are on the crystal's structure and ground state.", "The electrons with a U may settle in several states, and this is the lowest that a search found in this cell."]}, "run_times": {"this_property": ["Our DFT code, r²SCAN+U single point with density of states (36 atoms, 54 k-points, 432-point k-mesh for the density of states, spin-polarised): 6.0 min on 16 vCPUs (Intel Xeon)."]}}